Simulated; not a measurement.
{"formula": "BaPuBr6", "space_group": "R-3", "property": "relaxed structure and formation energy", "method": {"name": "r²SCAN+rVV10", "program": "dft", "known_error": "On compounds of Pa to Cm in our tests, with or without rVV10, it missed over 50 measured formation enthalpies by 0.07 to 0.08 eV per atom and 147 volumes by 2.2% on average."}, "notes": ["A learned potential took the relaxation's first steps, and DFT finished it. No distortion of lower symmetry was looked for, except any that an order of spins or orbitals brings, so the crystal may be unstable against one.", "The values with spin–orbit coupling rest on a further run, with no atom moved and the spins started along c. All the others leave it out. With Pa to Cm we haven't tested the coupling's effect on the formation energy against measurement, and it can differ much between functionals and between programs.", "The hull is built from a list of measured and predicted phases of these elements, in the same method. Most of those were relaxed by a learned potential and then loosely by DFT, which in a few left the potential's cell as it was.", "In our tests the cohesive energies of Th to Cm missed by up to 1 eV per atom.", "The density takes Pu's mass number as 244.", "The formation energy is relative to bcc Ba, distorted δ-Pu (not its usual form, antiferromagnetic in r²SCAN+rVV10, unlike the real metal) and solid Br₂.", "Our list of phases has no other structure of this formula, so none was compared.", "A partly filled 5f shell has several states in r²SCAN, and a calculation can end in one that is up to 0.1 eV per atom above the lowest, with another gap and another ranking of the magnetic orders.", "The moments on plutonium are the spins alone, without the orbital moment, which opposes the spin and is usually as large or larger. The real moments on plutonium, and their order, may be quite different, or they may vanish.", "Plutonium has no stable isotope, so this crystal is radioactive.", "r²SCAN+rVV10 can choose the wrong magnetic order, or give one to a crystal that really has none."], "caution": "Some of these results are doubtful; see the notes after them.", "values": {"formation_energy_eV_per_atom": -1.896, "energy_above_hull_meV_per_atom": 52, "cohesive_energy_eV_per_atom": 3.75, "band_gap_eV": 0.95, "gap_is_direct": false, "least_direct_gap_eV": 1.06, "density_g_per_cm3": 4.85, "volume_Å3_per_atom": 36.86, "magnetic_order": "ferromagnetic", "kind_of_order_is_decided_in_this_method": false, "net_moment_μB_per_formula_unit": 4.0, "formation_energy_with_spin_orbit_eV_per_atom": -1.91, "band_gap_with_spin_orbit_eV": 1.01, "dimensions_of_bonding": 3, "is_polar": false, "nearest_neighbours_Å": {"Pu–Br": 2.76, "Ba–Br": 3.23}, "neighbours": {"Ba": "6 Br at 3.23 Å [BaBr₆ octahedron]", "Pu": "6 Br at 2.76 Å [PuBr₆ octahedron]", "Br": "1 Pu at 2.76 Å and 1 Ba at 3.23 Å"}, "lowest_mixture_of_other_formulas": [{"formula": "PuBr4", "space_group": "C2/c", "share_of_atoms": 0.625, "formation_energy_eV_per_atom": -1.583, "structure_is_by_analogy": true}, {"formula": "BaBr2", "space_group": "Pnma", "share_of_atoms": 0.375, "formation_energy_eV_per_atom": -2.556, "structure_is_from": "the Materials Project"}], "energy_above_that_mixture_meV_per_atom": 52}, "structure": {"cell": {"a": 7.083, "c": 20.362}, "sites": [["Ba", "3a", 0, 0, 0], ["Pu", "3b", 0, 0, 0.5], ["Br", "18f", -0.0034, 0.3787, 0.0873]], "relaxed_in": "r²SCAN+rVV10", "before_relaxation": {"source": "a calculated one from the Alexandria database", "space_group": "R-3", "cell": {"a": 7.311, "c": 21.209}, "sites": [["Ba", "3a", 0, 0, 0], ["Pu", "3b", 0, 0, 0.5], ["Br", "18f", 0.0107, 0.3676, 0.0919]]}}, "notes_on_the_results": {"notes": ["Through its 6 Br, Ba shares corners with 6 Pu. Through its 6 Br, Pu shares corners with 6 Ba.", "The relaxed crystal is itself among the listed phases, one from Alexandria.", "The magnetic order is undecided, since the lowest states are too close to rank with confidence. The spins lie 7.1 Å or more apart and hardly couple, so they would be paramagnetic at all but the lowest temperatures.", "The gap depends on the order: in r²SCAN+rVV10 and on the same k-points, another state, with opposed spins and no net moment, has a gap that is 0.07 eV wider.", "The band gap is indirect, from Γ to the zone-boundary point k = (0, 0, 1.5). Both edges of the gap belong to the majority spin. The least direct gap within one spin lies at Γ. r²SCAN puts the filled 5f levels of plutonium too high and the empty ones too low, so the real gap may be much wider than r²SCAN's, as it was by 1.5 to 2 eV in our tests of three dioxides. Here k is in the reciprocal axes of the conventional cell."]}, "run_times": {"relaxation_and_ground_state": ["The learned potential PET-OMat, first guess at the structure, which DFT may not use (8 atoms): 8 s on 4 vCPUs (AMD EPYC).", "r²SCAN+rVV10 single point, 3 runs (8 atoms, spin-polarised): from 26 s (4×4×4 k-mesh, light settings) to 46 s (50 k-points) on 4 vCPUs (AMD EPYC), summing to 1.8 min.", "r²SCAN+rVV10 single point, 4 runs (spin-polarised): from 21 s (16 atoms, 25 k-points, light settings) to 33 s (8 atoms, 200 k-points) on 16 vCPUs (AMD EPYC), summing to 1.9 min.", "r²SCAN+rVV10 relaxation, 5 runs (spin-polarised): from 50 s (8 atoms, 4×4×4 k-mesh, 2 steps) to 3.4 min (16 atoms, 100 k-points, 2 steps) on 16 vCPUs (AMD EPYC), summing to 8.5 min.", "r²SCAN+rVV10 single point with band energies, 2 runs (8 atoms, 200 k-points, spin-polarised): 43 s (bands at 88 k-points) and 52 s (bands at 26 k-points) on 16 vCPUs (AMD EPYC).", "r²SCAN+rVV10 single point with band energies (8 atoms, 50 k-points, bands at 13 k-points, spin-polarised): 71 s on 4 vCPUs (AMD EPYC).", "r²SCAN+rVV10+SOC single point with band energies (8 atoms, 50 k-points, bands at 13 k-points): 61 s on 16 vCPUs (AMD EPYC).", "Together these used 3.7 vCPU-hours."]}}